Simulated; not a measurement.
{"formula": "LiNiCl4", "space_group": "P-1", "property": "Bader charges", "method": {"name": "r²SCAN+U+rVV10 (U = 2.4 eV on Ni), with Bader's analysis of the density", "program": "our DFT code", "known_error": "In our tests on over 100 crystals, our DFT code's and VASP's mean charges of an element differed by 0.01 e in the median, and by about 0.3 e at most, in perchlorates, where our DFT code's match a calculation with all the electrons."}, "notes": ["A Bader charge is not an oxidation state: in a salt it's usually smaller, and in an alloy it also counts how the atoms share the space.", "Our own script averages the atoms' charges, and gives any maximum of the density on a bond between two like atoms of a non-metal or metalloid to those atoms.", "The remaining notes are on the crystal's structure and ground state.", "In our tests on five chlorides and bromides, the gap in r²SCAN with a U was up to 1.5 eV too narrow.", "r²SCAN+U+rVV10 can choose the wrong magnetic order, or give one to a crystal that really has none."], "values": {"mean_charges_e": {"Li": 0.9, "Ni": 1.16, "Cl": -0.52}, "mean_basin_volumes_Å3": {"Li": 3.4, "Ni": 9.3, "Cl": 26.3}}, "structure": {"cell": {"a": 3.497, "b": 6.041, "c": 5.877, "alpha": 102.83, "beta": 102.25, "gamma": 90.99}, "sites": [["Li", "1a", 0, 0, 0], ["Ni", "1e", 0.5, 0.5, 0], ["Cl", "2i", 0.1288, 0.3939, 0.2358], ["Cl", "2i", 0.4086, 0.1488, 0.766]], "relaxed_in": "r²SCAN+U+rVV10 (U = 2.4 eV on Ni)", "starting_structure": "a calculated one from the Alexandria database"}, "ground_state": {"method": "r²SCAN+U+rVV10", "program": "our DFT code", "energy_above_hull_meV_per_atom": 102, "magnetic_order": "antiferromagnetic"}, "run_times": {"this_property": ["Our DFT code, r²SCAN+U+rVV10 single point with Bader charges (12 atoms, 162 k-points, spin-polarised): 33 s on 16 vCPUs (AMD EPYC)."]}}